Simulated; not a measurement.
{"formula": "CoRh2F11", "space_group": "Iba2", "property": "Bader charges", "method": {"name": "r²SCAN+U+rVV10 (U = 2.3 eV on Co), with Bader's analysis of the density", "program": "our DFT code", "known_error": "In our tests on over 100 crystals, our DFT code's and VASP's mean charges of an element differed by 0.01 e in the median, and by about 0.3 e at most, in perchlorates, where our DFT code's match a calculation with all the electrons."}, "notes": ["Sites are numbered by element in the order of the structure's list, and are given only where an element's atoms differ by 0.05 e or more.", "A Bader charge is not an oxidation state: in a salt it's usually smaller, and in an alloy it also counts how the atoms share the space.", "Our own script averages the atoms' charges, and gives any maximum of the density on a bond between two like atoms of a non-metal or metalloid to those atoms.", "Electrons between the atoms, as in an electride, count as an atom's unless the density has a maximum there.", "The remaining notes are on the crystal's structure and ground state.", "r²SCAN+U+rVV10 can choose the wrong magnetic order, or give one to a crystal that really has none.", "With a U, an order of the d orbitals can distort a crystal far more than it really does."], "caution": "The crystal's structure or ground state is in some doubt; see the notes after the results.", "structure": {"cell": {"a": 8.362, "b": 8.615, "c": 9.495}, "sites": [["Co", "4a", 0, 0, 0], ["Rh", "8c", 0.1772, 0.3453, 0.2329], ["F", "4b", 0, 0.5, 0.1993], ["F", "8c", 0.0589, 0.2, 0.1168], ["F", "8c", 0.0764, 0.2851, 0.3957], ["F", "8c", 0.1651, 0.0351, 0.8391], ["F", "8c", 0.1779, 0.3073, 0.752], ["F", "8c", 0.2213, 0.0754, 0.5699]], "relaxed_in": "r²SCAN+U+rVV10 (U = 2.3 eV on Co)", "starting_structure": "a calculated one from the Alexandria database"}, "values": {"mean_charges_e": {"Co": 1.68, "Rh": 2.15, "F": -0.54}, "charges_of_unlike_sites_e": {"F1": -0.57, "F2": -0.6, "F3": -0.48, "F4": -0.61, "F5": -0.43, "F6": -0.58}, "mean_basin_volumes_Å3": {"Co": 9.5, "Rh": 10.2, "F": 12.7}}, "ground_state": {"method": "r²SCAN+U+rVV10", "program": "our DFT code", "energy_above_hull_meV_per_atom": 114, "magnetic_order": "ferromagnetic"}, "notes_on_the_results": {"notes": ["The remaining notes are on the crystal's structure and ground state.", "The crystal's relaxation began in space group Ibam with 28 atoms in the primitive cell, and didn't keep that symmetry.", "The crystal comes out as a metal with its U, which suits insulators: a U favours moments, and an order of charges or orbitals that would open a gap can be missed.", "The ground state leaves out spin–orbit coupling, which is strong on Rh, and can change or remove the moments, and with them the order and any gap."]}, "run_times": {"this_property": ["Our DFT code, r²SCAN+U+rVV10 single point with Bader charges (56 atoms, 128 k-points, spin-polarised): 7.0 min on 16 vCPUs (AMD EPYC)."]}}